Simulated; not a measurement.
{"material": "amorphous Al₅₆Hf₃₉Ti₅ oxide", "nominal_atomic_percent": {"Al": 20.59, "Hf": 14.34, "O": 63.24, "Ti": 1.84}, "how_its_cells_were_made": "The learned potential PET-MAD-S 1.6 cooled 6 melts of about 99 atoms (starting temperature 3700 to 4300 K) at 82 to 94 K/ps, with its pressure corrected to DFT's, to 45% of their starting temperature, and then to 300 K in a few ps. VASP, in r²SCAN+rVV10 without spin, then relaxed each glass's atoms and volume at 0 K. Springs kept the hot anions from pairing. So fast a quench leaves more disorder than a real glass has, and the composition may really crystallise or unmix.", "cell": "Number 3 of 6. One cell's values scatter about the glass's.", "atoms_in_the_cell": {"Al": 20, "Hf": 14, "O": 62, "Ti": 2}, "structure": {"method": "A learned potential's quench, last relaxed in r²SCAN+rVV10 by our DFT code.", "cubic_cell_side_angstrom": 10.376, "positions_angstrom": {"Al": [[7.91, 7.19, 4.91], [0.95, 4.6, 2.14], [7.95, 6.0, 7.54], [9.91, 4.19, 7.59], [0.25, 7.79, 5.48], [1.7, 8.6, 1.0], [6.76, 3.59, 8.0], [6.48, 1.14, 9.74], [4.1, 9.65, 9.25], [3.82, 1.92, 0.73], [0.26, 6.13, 9.9], [9.1, 8.44, 7.63], [3.52, 6.17, 1.47], [10.12, 9.66, 3.55], [7.88, 0.76, 5.88], [0.97, 3.12, 10.05], [1.62, 4.87, 5.15], [4.62, 8.9, 1.97], [2.35, 1.22, 7.19], [1.09, 9.11, 8.73]], "Hf": [[3.98, 3.42, 3.28], [6.16, 4.39, 0.36], [5.04, 1.82, 6.31], [7.34, 4.06, 4.85], [0.01, 2.33, 4.77], [5.1, 8.85, 6.22], [6.51, 7.82, 9.78], [8.86, 9.55, 0.67], [3.45, 4.21, 8.85], [9.45, 1.0, 8.34], [2.56, 0.51, 3.85], [8.71, 2.42, 1.6], [8.3, 6.34, 1.82], [2.86, 7.76, 3.94]], "O": [[9.31, 1.88, 6.38], [2.75, 4.71, 2.2], [6.69, 8.48, 4.84], [3.74, 9.45, 4.81], [0.65, 4.02, 6.29], [7.56, 7.65, 8.08], [4.78, 8.58, 0.28], [3.03, 1.75, 2.31], [0.27, 3.19, 1.27], [8.75, 3.02, 3.66], [3.88, 5.53, 7.44], [0.88, 4.01, 3.8], [8.25, 4.23, 6.89], [6.99, 5.13, 8.89], [5.73, 3.76, 6.56], [4.76, 0.8, 10.06], [8.08, 5.81, 3.8], [5.28, 3.35, 9.13], [4.22, 5.43, 0.02], [1.5, 4.8, 9.61], [9.42, 8.07, 4.15], [7.94, 4.38, 1.44], [4.09, 1.83, 4.6], [2.91, 9.4, 2.31], [2.09, 7.12, 1.92], [1.05, 0.53, 8.1], [2.43, 9.57, 9.89], [0.52, 0.96, 3.37], [8.13, 0.52, 2.09], [4.22, 7.11, 5.38], [6.86, 2.1, 5.21], [3.32, 2.69, 7.37], [6.17, 0.13, 6.31], [2.61, 2.54, 10.01], [5.53, 10.14, 2.75], [3.79, 0.13, 7.39], [1.45, 6.58, 4.97], [8.56, 7.54, 0.12], [8.65, 0.1, 4.42], [1.26, 9.08, 4.43], [4.88, 3.19, 1.47], [9.42, 1.14, 0.03], [0.56, 8.37, 7.16], [5.63, 4.37, 3.94], [4.45, 7.23, 2.64], [10.19, 2.93, 8.74], [7.09, 9.84, 9.92], [7.08, 2.4, 0.4], [3.32, 4.56, 4.95], [9.06, 7.02, 6.31], [7.65, 8.41, 2.21], [9.63, 5.7, 8.49], [7.22, 1.84, 8.22], [1.7, 1.38, 5.55], [10.25, 5.78, 1.29], [6.46, 6.36, 0.9], [5.05, 8.45, 8.23], [9.71, 9.39, 9.12], [1.07, 7.66, 9.88], [0.16, 9.21, 1.78], [8.58, 10.0, 7.06], [6.7, 6.03, 6.0]], "Ti": [[7.17, 9.73, 3.33], [4.76, 5.42, 5.9]]}}, "density": {"method": "The volume that VASP's r²SCAN+rVV10 gave after the learned potential's quench.", "known_error": "It was 4% from the measured density (root mean square) in 45 oxide glasses and dense films.", "g_per_cm3": 6.13}, "thermal_conductivity": {"method": "Calculated by the harmonic theory of Allen and Feldman, in r²SCAN+rVV10 without spin, by our plane-wave PAW DFT code. That relaxed the cell's atoms again at its volume, to 0.003 eV/Å, and found its force constants by perturbation theory, at 500 eV and Γ. They were interpolated to 4×4×4 wavevectors, with the long-ranged forces of the Born charges. A mode's diffusivity sums its couplings to the others by the heat flux, and we gave that sum's delta function a Gaussian's standard deviation of 1.4 meV, which is four spacings of the lower half of the modes. The modes have Bose–Einstein statistics, and the structure is frozen at every temperature. Anharmonicity, the long free paths of sound waves, any electrons' heat and a film's interfaces are left out.", "known_error": "It usually reads low, and it failed its check on films. For about 55 bulk oxide glasses at room temperature, it gave a median 0.8 of the measured value, and 0.65 to 1.1 for eight in ten. About a quarter of those were measured as diffusivities, which we multiplied by our own heat capacities. For 19 oxide and nitride films the median was 0.8 too, but that range was 0.5 to 1.6, and it predicted the changes between one laboratory's films no better than assuming none. In–Zn and In–Ga–Zn oxides read 0.45 to 0.75, and no oxide of Hf or Zr could be checked. Other temperatures are nearly unchecked, and the cold values can be much lower still, as Si₃N₄'s was at 100 K.", "at_300_k_w_per_m_k": 0.974, "along_x_y_and_z_at_300_k_w_per_m_k": [0.91, 0.98, 1.03], "by_temperature_w_per_m_k": {"100 K": 0.395, "150 K": 0.598, "200 K": 0.76, "250 K": 0.883, "300 K": 0.974, "400 K": 1.09, "500 K": 1.16, "600 K": 1.2}}, "dielectric_response": {"method": "Perturbation theory in r²SCAN+rVV10 by our DFT code, on a shifted 2×2×2 mesh, with the ions' part from the harmonic modes at Γ. One soft mode can dominate that part in a cell.", "known_error": "These weren't themselves checked against measurements. In 356 oxide cells both constants were a median 2% above those of a method in VASP, whose static constant erred by about 25% against measured oxides. That one was 1.6 to 1.8 times too high for five of nine films with much La or Zr, and only 0.4 to 0.6 of the four highest measured constants, those of Nb₂O₅, SrTa₂O₆, LaLuO₃ and a bismuth borate.", "electronic_dielectric_constant": 3.64, "static_dielectric_constant": 12.5, "mean_born_charges_e": {"Al": 2.93, "Hf": 4.76, "O": -2.17, "Ti": 4.47}}, "run_times": ["r²SCAN+rVV10 relaxation, perturbation theory with a field and Allen–Feldman sums in our DFT code (98 atoms): 508 s on 16 vCPUs (AMD EPYC)."]}